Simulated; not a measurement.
{"formula": "Rb2RuCl6", "space_group": "Fm-3m", "property": "Bader charges", "method": {"name": "r²SCAN+rVV10, with Bader's analysis of the density", "program": "our DFT code", "known_error": "In our tests on over 100 crystals, our DFT code's and VASP's mean charges of an element differed by 0.01 e in the median, and by about 0.3 e at most, in perchlorates, where our DFT code's match a calculation with all the electrons."}, "notes": ["A Bader charge is not an oxidation state: in a salt it's usually smaller, and in an alloy it also counts how the atoms share the space.", "Our own script averages the atoms' charges, and gives any maximum of the density on a bond between two like atoms of a non-metal or metalloid to those atoms.", "The remaining notes are on the crystal's structure and ground state.", "Without a U, the gap in r²SCAN+rVV10 of a compound with moments on an open d shell can be several times too narrow.", "r²SCAN+rVV10 can choose the wrong magnetic order, or give one to a crystal that really has none."], "caution": "The crystal's structure or ground state is in some doubt; see the notes after the results.", "structure": {"cell": {"a": 9.806}, "sites": [["Rb", "8c", 0.25, 0.25, 0.25], ["Ru", "4a", 0, 0, 0], ["Cl", "24e", 0.2383, 0, 0]], "relaxed_in": "r²SCAN+rVV10", "starting_structure": "a calculated one, made by putting other elements into a structure from the Materials Project or the Crystallography Open Database and relaxing it with the learned potential PET-OMat"}, "values": {"mean_charges_e": {"Rb": 0.88, "Ru": 1.42, "Cl": -0.53}, "mean_basin_volumes_Å3": {"Rb": 26.1, "Ru": 12.4, "Cl": 28.5}}, "ground_state": {"method": "r²SCAN+rVV10", "program": "our DFT code", "energy_above_hull_meV_per_atom": 0, "magnetic_order": "ferromagnetic", "kind_of_order_is_decided_in_this_method": false}, "notes_on_the_results": {"notes": ["The remaining notes are on the crystal's structure and ground state.", "The magnetic order is undecided, since the lowest states are too close to rank with confidence.", "A distortion to a lower symmetry strains the crystal by up to 0.4%, which is averaged out in the structure that is given.", "The ground state leaves out spin–orbit coupling, which is strong on Ru, and can change or remove the moments, and with them the order and any gap."]}, "run_times": {"this_property": ["Our DFT code, r²SCAN+rVV10 single point with Bader charges (9 atoms, 196 k-points, spin-polarised): 9 s on 16 vCPUs (Intel Xeon)."]}}